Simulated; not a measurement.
{"formula": "Mn3Ru4Ga", "space_group": "Pmmm", "property": "magnetic ground state among collinear orders", "method": {"name": "r²SCAN", "program": "dft", "known_error": "On metals of V to Ni other than oxides and halides in our tests, it told rightly whether a magnet has a net moment or is an antiferromagnet in 82 of 96, made strong magnets' net moments 14% too large on average, and gave moments to 13 of 22 that have no magnetic order. Its competing phases and elements may have used any of our builds. Put on one zero, their energies agreed within 0.13 meV per atom in nine of ten, but about one magnetic run in fifty ended in another state."}, "notes": ["The moments are spins alone, and a site's is that within a sphere whose radius is about 0.4 of its atom's shortest bond.", "A label such as Mn1 counts that element's sites, in the structure's order.", "The polarisation is averaged over about 0.1 eV.", "Moments that are too large can reverse the polarisation's sign, as they do in iron.", "In our tests r²SCAN made most magnetic metals' net moments too large, a few by over half. A weak moment can be several times too large, and even a large one may not be real.", "r²SCAN's large moments on Mn made several metals' volumes over 5% too large in our tests."], "caution": "Some of these results are doubtful; see the notes after them.", "values": {"magnetic_order": "ferrimagnetic", "kind_of_order_is_decided_in_this_method": true, "net_moment_μB_per_formula_unit": 3.43, "magnetisation_T": 0.37, "site_moments_μB": {"Mn1": -3.26, "Mn2": 3.46, "Ru1": -0.1, "Ru2": -0.1}, "spin_polarisation_at_fermi_level_percent": 11, "list_of_orders": [{"order": "the ground state's order (spins opposed in all of the Mn1–Mn2 pairs at 2.99 Å and none of the Mn2–Mn2 pairs at 4.23 Å)", "energy_meV_per_magnetic_atom": -11.2}, {"order": "parallel spins", "energy_meV_per_magnetic_atom": 0}, {"order": "spins opposed in half of the Mn1–Mn2 pairs at 2.99 Å and 1/4 of the Mn2–Mn2 pairs at 4.23 Å", "energy_meV_per_magnetic_atom": 6.5}]}, "structure": {"cell": {"a": 3.03, "b": 4.2, "c": 8.412}, "sites": [["Mn", "1a", 0, 0, 0], ["Mn", "2r", 0, 0.5, 0.2497], ["Ru", "1f", 0.5, 0.5, 0], ["Ru", "1h", 0.5, 0.5, 0.5], ["Ru", "2s", 0.5, 0, 0.2454], ["Ga", "1c", 0, 0, 0.5]], "relaxed_in": "r²SCAN", "starting_structure": "a calculated one from the Alexandria database"}, "ground_state": {"method": "r²SCAN", "program": "dft", "energy_above_hull_meV_per_atom": 26}, "notes_on_the_results": {"notes": ["By their coarse meshes of k-points, the list's energies can be several meV off.", "Spins are opposed in all of the Mn1–Mn2 pairs at 2.97 Å and in none of the Mn1–Mn1 pairs at 3.03 Å.", "This is the lowest state found from 19 collinear starts. The list's distances and energies, per Mn, are from rougher runs with fewer k-points, on the structure relaxed from parallel spins. With the two compared states relaxed and with the full k-points, this state lies 12.6 meV per Mn below parallel spins. The list leaves out further states, from +9.8 up."]}}